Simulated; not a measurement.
{"formula": "CaAu2In", "space_group": "Fm-3m", "property": "Bader charges", "method": {"name": "r²SCAN, with Bader's analysis of the density", "program": "our DFT code", "known_error": "In our tests on over 100 crystals, our DFT code's and VASP's mean charges of an element differed by 0.01 e in the median, and by about 0.3 e at most, in perchlorates, where our DFT code's match a calculation with all the electrons."}, "notes": ["A Bader charge is not an oxidation state: in a salt it's usually smaller, and in an alloy it also counts how the atoms share the space.", "Our own script averages the atoms' charges, and gives any maximum of the density on a bond between two like atoms of a non-metal or metalloid to those atoms.", "Electrons between the atoms, as in an electride, count as an atom's unless the density has a maximum there.", "The values leave out spin–orbit coupling."], "values": {"mean_charges_e": {"Ca": 1.41, "Au": -0.94, "In": 0.48}, "mean_basin_volumes_Å3": {"Ca": 12.5, "Au": 26.3, "In": 20.1}}, "structure": {"cell": {"a": 6.984}, "sites": [["Ca", "4a", 0, 0, 0], ["Au", "8c", 0.25, 0.25, 0.25], ["In", "4b", 0.5, 0.5, 0.5]], "relaxed_in": "r²SCAN", "starting_structure": "a calculated one from the Alexandria database"}, "ground_state": {"method": "r²SCAN", "program": "our DFT code", "energy_above_hull_meV_per_atom": 38, "magnetic_order": "none"}, "notes_on_the_results": {"notes": ["The remaining notes are on the crystal's structure and ground state.", "Another structure of this formula, one from OQMD in space group P6_3/mmc, lies 36 meV per atom below the crystal."]}, "run_times": {"this_property": ["Our DFT code, r²SCAN single point with Bader charges (4 atoms, 14×14×14 k-mesh): 9 s on 4 vCPUs (AMD EPYC)."]}}